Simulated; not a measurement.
{"formula": "CaFe2O4", "space_group": "Pnma", "property": "surface energy and band edges", "of": {"face": "(1 0 0)", "termination": "Ca, with O at 0.34 Å beneath it as cut"}, "method": {"name": "r²SCAN+U (U = 2.5 eV on Fe) on a slab, with HSE06 for the band edges that are marked so", "program": "dft", "known_error": "Magnets with a gap are untested, and on ten faces of other crystals ionisation energies were on average 0.8 eV too low in r²SCAN and 0.4 eV off in HSE06, and up to 1.7 and 1.1 too low. No slab in those tests had a U."}, "notes": ["The slab was started in the crystal's magnetic order, and no other was tried at the face.", "The band edges are the crystal's own, and leave out the face's states in the gap.", "The moments are sizes, for each element's outermost atoms, however deep those lie. Each is within a sphere whose radius is about 0.4 of its atom's shortest bond, so a change in that bond at the face changes the value by that alone.", "The cut parts a slightly buckled plane of atoms, and a face that ends in the whole plane can have very different values.", "The cut breaks 18.5 Ca–O (2.37 to 2.54 Å) and 6.2 Fe–O (2.04 Å) bonds per nm², for the two new faces together.", "With a U, the d or f electrons at a face may have several states, and no other was sought.", "The slab is bare and stoichiometric. A learned potential (PET-OMat) chose its cut and starting positions, from which r²SCAN+U relaxed it, with its middle held. A reconstruction may have been missed.", "The remaining notes are on the crystal's structure and ground state.", "In our tests on oxides, the gap in r²SCAN with a U missed measured ones by 0.5 eV on average, and was about as often too wide as too narrow.", "r²SCAN+U can choose the wrong magnetic order, or give one to a crystal that really has none."], "values": {"surface_energy_J_per_m2": 1.41, "ionisation_energy_eV": 4.52, "electron_affinity_eV": 2.64, "ionisation_energy_hse06_eV": 5.17, "electron_affinity_hse06_eV": 2.39, "gap_at_face_eV": 1.51, "filled_surface_states_above_valence_top_eV": 0.25, "empty_surface_states_below_conduction_bottom_eV": 0.13, "tensile_surface_stress_averaged_over_directions_N_per_m": -0.2, "outer_atoms_move_out_from_slab_middle_A": {"Ca": -0.28}, "moment_within_spheres_of_topmost_atoms_μB": {"Fe": 3.86}, "their_moment_within_spheres_in_the_crystal_μB": {"Fe": 3.97}}, "structure": {"cell": {"a": 9.228, "b": 3.021, "c": 10.714}, "sites": [["Ca", "4c", 0.2437, 0.25, 0.1545], ["Fe", "4c", 0.0664, 0.25, 0.3877], ["Fe", "4c", 0.082, 0.25, 0.895], ["O", "4c", 0.0822, 0.25, 0.5737], ["O", "4c", 0.2927, 0.25, 0.8367], ["O", "4c", 0.3803, 0.25, 0.5244], ["O", "4c", 0.4759, 0.25, 0.2825]], "relaxed_in": "r²SCAN+U (U = 2.5 eV on Fe)", "starting_structure": "a calculated one from the Materials Project", "slab": {"atoms": 84, "thickness_A": 27.7, "surface_cell": {"a": 3.02, "b": 10.71, "gamma": 90.0}}}, "ground_state": {"method": "r²SCAN+U", "program": "dft", "energy_above_hull_meV_per_atom": 0, "magnetic_order": "ferrimagnetic"}, "notes_on_the_results": {"notes": ["The remaining notes are on the crystal's structure and ground state.", "Its opposed Fe moments are equal, as in an antiferromagnet, and it counts as ferrimagnetic only because no symmetry relates their sites."]}, "run_times": {"this_property": ["The learned potential PET-OMat, first guess at the structure, which DFT may not use (28 atoms): 10 s on 4 vCPUs (Intel Xeon).", "The learned potential PET-OMat, screening and relaxations of candidate slabs, 5 runs: from 43 s (at most 96 atoms, 1 face) to 4.4 min (at most 200 atoms, 9 faces) on 16 vCPUs, summing to 9.6 min.", "r²SCAN+U relaxation in a fixed cell, 6 runs (spin-polarised, cell with vacuum): from 23 s (28 atoms, 12 k-points, 5 steps) to 4.4 min (84 atoms, 12 k-points, 5 steps) on 16 vCPUs (Intel Xeon), summing to 15 min.", "r²SCAN+U single point, 10 runs (spin-polarised): from 27 s (56 atoms, 8 k-points, cell with vacuum) to 2.1 min (56 atoms, 40 k-points, cell with vacuum) on 16 vCPUs (Intel Xeon), summing to 10 min.", "r²SCAN+U single point, 2 runs (28 atoms, spin-polarised): 47 s (42 k-points) and 70 s (12 k-points, cell with vacuum) on 4 vCPUs (Intel Xeon).", "r²SCAN+U single point with band energies, 3 runs (bands at 23 k-points, spin-polarised, cell with vacuum): from 3.4 min (56 atoms, 40 k-points) to 4.9 min (84 atoms, 20 k-points) on 16 vCPUs (Intel Xeon), summing to 12 min.", "r²SCAN+U single point with band energies (28 atoms, 24 k-points, bands at 1 k-point, spin-polarised): 34 s on 4 vCPUs (Intel Xeon).", "HSE06 single point with band energies (28 atoms, 24 k-points, bands at 7 k-points, spin-polarised): 87 s on 16 vCPUs (AMD EPYC).", "HSE06 single point, 3 runs (spin-polarised, cell with vacuum): from 2.3 min (28 atoms, 12 k-points) to 11 min (56 atoms, 12 k-points) on 16 vCPUs (Intel Xeon), summing to 20 min.", "Together these used 18 vCPU-hours.", "These runs were for 3 cuts of its faces together."]}}